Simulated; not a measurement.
{"formula": "MgNbIr2", "space_group": "I4/mmm", "property": "relaxed structure and formation energy", "method": {"name": "r²SCAN", "program": "our DFT code", "known_error": "On alloys and other crystals with few anions or none in our tests, it missed measured formation enthalpies by 0.05 eV per atom and volumes by 1.5% on average. Its competing phases and elements may have used any of our builds. Put on one zero, their energies agreed within 0.13 meV per atom in nine of ten, but about one magnetic run in fifty ended in another state."}, "notes": ["A learned potential took the relaxation's first steps, and DFT finished it. No distortion of lower symmetry was looked for, except any that an order of spins or orbitals brings, so the crystal may be unstable against one.", "The values with spin–orbit coupling rest on a further run, with no atom moved. All the others leave it out. In our tests on six compounds, our DFT code and VASP differed by 0.01 eV per atom on average in the coupling's effect on the formation energy.", "The hull is built from a list of measured and predicted phases of these elements, in the same method. Most of those were relaxed by a learned potential and then loosely by DFT, which in a few left the potential's cell as it was.", "In our tests the cohesive energies of 22 transition metals missed by 0.4 eV per atom on average, and a compound carries its elements' errors in proportion.", "The states at the Fermi level are averaged over about 0.1 eV.", "The formation energy is relative to hcp Mg, bcc Nb and fcc Ir."], "caution": "Some of these results are doubtful; see the notes after them.", "structure": {"cell": {"a": 4.21, "c": 6.973}, "sites": [["Mg", "2a", 0, 0, 0], ["Nb", "2b", 0, 0, 0.5], ["Ir", "4d", 0, 0.5, 0.25]], "relaxed_in": "r²SCAN", "before_relaxation": {"source": "a calculated one from the Alexandria database", "space_group": "Fm-3m", "cell": {"a": 6.333}, "sites": [["Mg", "4a", 0, 0, 0], ["Nb", "4b", 0.5, 0.5, 0.5], ["Ir", "8c", 0.25, 0.25, 0.25]]}}, "values": {"formation_energy_eV_per_atom": -0.597, "energy_above_hull_meV_per_atom": 0, "cohesive_energy_eV_per_atom": 6.19, "band_gap_eV": 0.0, "states_at_fermi_level_per_eV_per_atom": 0.26, "unenhanced_sommerfeld_coefficient_mJ_per_K2_per_mol_of_atoms": 0.6, "density_g_per_cm3": 13.48, "volume_Å3_per_atom": 15.45, "magnetic_order": "none", "kind_of_order_is_decided_in_this_method": false, "list_of_orders": [{"order": "parallel spins (0.4 μB on Ir)", "energy_meV_per_magnetic_atom": 0}, {"order": "spins opposed in 1/3 of the Ir–Ir pairs at 3.15 Å (0.3 μB on Ir)", "energy_meV_per_magnetic_atom": 9.7}, {"order": "parallel spins on Ir with the smaller Ir opposed (0.2 μB on only half of the Ir)", "energy_meV_per_magnetic_atom": 15.8}, {"order": "no moments", "energy_meV_per_magnetic_atom": 18.4}], "formation_energy_with_spin_orbit_eV_per_atom": -0.583, "band_gap_with_spin_orbit_eV": 0.0, "states_at_fermi_level_with_spin_orbit_per_eV_per_atom": 0.27, "dimensions_of_bonding": 3, "is_polar": false, "nearest_neighbours_Å": {"Mg–Ir": 2.73, "Nb–Ir": 2.73}, "neighbours": {"Mg": "8 Ir at 2.73 Å and 4 Nb at 2.98 Å [cuboctahedron]", "Nb": "8 Ir at 2.73 Å and 4 Mg at 2.98 Å [cuboctahedron]", "Ir": "4 Mg at 2.73 Å, 4 Nb at 2.73 Å and 4 Ir at 2.98 Å [cuboctahedron]"}, "lowest_mixture_of_other_formulas": [{"formula": "Mg2NbIr3", "space_group": "Cmmm", "share_of_atoms": 0.75, "formation_energy_eV_per_atom": -0.582, "structure_is_from": "Alexandria"}, {"formula": "NbIr", "space_group": "Cmcm", "share_of_atoms": 0.25, "formation_energy_eV_per_atom": -0.59}], "energy_above_that_mixture_meV_per_atom": -13}, "notes_on_the_results": {"notes": ["The crystal's relaxation began in space group Fm-3m with 4 atoms in the primitive cell, and didn't keep that symmetry.", "Another structure of this formula, one built by analogy with a form of MgTaIr₂, in space group Fm-3m, lies 67 meV per atom above the crystal.", "A rougher run with a net moment of 1 μB held in the primitive cell lay 7.6 meV per atom lower, so a state with moments probably lies lower. In the run that had moments, the largest on an atom was 0.44 μB.", "This is the lowest state found from eight collinear starts. The list's distances and energies, per Ir, are from rougher runs with fewer k-points, on the structure relaxed from parallel spins. With the two compared states relaxed and with the full k-points, this state lies 135 meV per Ir below parallel spins."]}, "run_times": {"relaxation_and_ground_state": ["The learned potential PET-MAD, first guess at the structure, which DFT may not use (4 atoms): 12 s on 4 vCPUs (AMD EPYC).", "Our DFT code, r²SCAN single point, 7 runs: from 5 s (4 atoms, 5×5×5 k-mesh, spin-polarised) to 19 s (4 atoms, 3,456 k-points) on 4 vCPUs (Intel Xeon), summing to 73 s.", "Our DFT code, r²SCAN single point, 2 runs (spin-polarised): 15 s (8 atoms, 1,728 k-points) and 16 s (16 atoms, 128 k-points, light settings) on 16 vCPUs (AMD EPYC).", "Our DFT code, r²SCAN relaxation (4 atoms, 9×9×9 k-mesh, spin-polarised, 4 steps): 12 s on 4 vCPUs (Intel Xeon).", "Our DFT code, r²SCAN relaxation, 4 runs (spin-polarised): from 6 s (4 atoms, 15×15×15 k-mesh, 4 steps) to 30 s (8 atoms, 1,728 k-points, 8 steps) on 16 vCPUs (AMD EPYC), summing to 73 s.", "Our DFT code, r²SCAN single point, 3 runs (spin-polarised, light settings): from 16 s (4 atoms, 8×8×8 k-mesh) to 24 s (8 atoms, 256 k-points) on 4 vCPUs (Intel Xeon), summing to 63 s.", "Our DFT code, r²SCAN single point with band energies (4 atoms, 800 k-points, bands at 301 k-points): 14 s on 4 vCPUs (Intel Xeon).", "Our DFT code, r²SCAN single point with density of states (4 atoms, 14×14×14 k-mesh): 19 s on 4 vCPUs (Intel Xeon).", "Our DFT code, r²SCAN+SOC single point with density of states (4 atoms, 14×14×14 k-mesh): 12 s on 16 vCPUs (AMD EPYC).", "Together these used 44 vCPU-minutes."]}}